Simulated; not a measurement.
{"material": "amorphous SiO₂/largely crystalline HfO₂ with an oxide layer of 75% Pm and 25% Lu", "family": "dipole layers between amorphous silica and largely crystalline hafnia", "design": {"dopant": "Pm", "codopant": "Lu", "share": 25}, "added_cations_1e14_per_cm2": {"Lu": 1.81, "Pm": 5.44}, "method": "Learned potentials made this structure. NEP89 quenched the two films, and PET-MAD relaxed them, and then, with every mass set to 25 u, melted the middle of the stack at 5000 K, held it at 3200 K for 4.5 ps, cooled it to 1400 K in 9 ps and then to 100 K, and relaxed it. r²SCAN in our DFT code at 500 eV (PAW, Γ point, dipole correction) then relaxed it for up to 12 steps, towards 0.12 eV/Å. Atoms tagged 0 stayed where the potentials put them, and those tagged 2 moved as one body. The undoped stacks' and crystalline oxides' values were calculated beforehand in our DFT code, with the same PAW files. A threshold shift is the vacuum step of a blank, which is the same stack with a layer of HfO₂, less this stack's. The learned potential is poor for open 4f shells, so it melted La in place of Pm, and only the DFT relaxation tells the two apart. There Pm is trivalent, with its 4f electrons held in the core, so their levels are left out of the gap.", "check_against_measurements": "This method missed its check: for six elements, differences between mean shifts were 0.32 V off, where 0.25 was allowed and predicting no change gives 0.44. That supports a large change's direction, and not its size. The other quantities are unchecked. No measured shift was compared for Lu. No measured shift was compared for Pm.", "limits": "There is no silicon channel, gate metal or fixed charge, and the layer was put at the interface by hand. The potentials have no explicit long-range electrostatics. PET-MAD's energies favour large dipoles more than r²SCAN's do, so it probably exaggerates differences between layers. The slab's free faces can set its gap. The melt's height is fixed by an assumed volume for each oxide, which the added thickness mostly repeats.", "note": "This is one small glass. Its step scatters from glass to glass by 0.6 to 1.2 V, depending on the layer, so only the mean of many is a prediction. A state's shares are as our DFT code divides it among the atoms, and another division would give other shares.", "caution": "Some of these results are doubtful; see the notes after them.", "zero_of_the_shifts": "The blank only adds HfO₂ to HfO₂, which should shift nothing, yet its vacuum step lies 0.26 ± 0.05 V from that of the stack with no layer, for an unknown cause. So the zero of these shifts is unsure by about that much, and those from the blank were mostly more negative than the measured ones.", "threshold_shift_of_all_cells_V": {"mean": -0.465, "standard_error": 0.071, "cells": 128, "mean_from_the_stack_with_no_layer": -0.201}, "r2SCAN": {"vacuum_step_hafnia_less_silica_eV": -0.974, "slab_gap_eV": 4.179, "highest_filled_state_shares": {"O": 0.94, "Si": 0.0, "Hf": 0.04, "Pm": 0.01, "Lu": 0.01}, "lowest_empty_state_shares": {"O": 0.39, "Si": 0.0, "Hf": 0.6, "Pm": 0.0, "Lu": 0.0}, "threshold_shift_V": -0.851, "largest_force_left_eV_per_angstrom": 0.089, "dopants": {"Lu": {"effective_coordination_number": 4.8, "oxygen_bond_angstrom": 2.146, "share_of_its_oxygens_on_Si": 0.33, "share_of_its_oxygens_on_Hf": 0.67}, "Pm": {"effective_coordination_number": 5.79, "oxygen_bond_angstrom": 2.416, "share_of_its_oxygens_on_Si": 0.21, "share_of_its_oxygens_on_Hf": 0.79}}, "Si_O_Si_bridges": 44, "oxygens_on_one_Si": 8, "O_O_bonds": 0}, "structure_from_the_learned_potentials": {"cell_angstrom": [10.5, 10.5, 29.0], "elements": "O Si O O O O O O Si Si O O O Si O O O Si O O Si O O O Si Si O Si Si Si Si O O O O O O Si Si O Si O Si O O O O O Si Si O O O Si O O O Si O O Si O Si O O Si Si O O O O O Hf O O O Hf O O O O O O O O O Hf O Hf O O O O O O O Hf O O O O O Hf O Hf O O O Hf O Hf Hf Hf O O O Hf O Hf Hf O O O Hf Hf O Hf O Hf O O Hf O O O Hf O Hf Hf Hf O Hf O O Pm Lu Pm O Pm O Pm O Lu O O O O Pm O O O Pm O O", "tags": "11000011000111110101000110110001100010001001010111000100100101010110100021211122221122221212212211122111121222221212111121122122212211111212211111111111111111111111", "positions_angstrom": [[9.007, 3.081, 12.17], [0.802, 1.15, 9.295], [7.84, 9.416, 5.639], [8.157, 5.403, 7.428], [1.144, 0.239, 5.886], [3.814, 4.537, 5.626], [6.618, 9.592, 12.962], [6.523, 0.967, 9.8], [5.002, 1.686, 6.162], [2.759, 5.348, 6.589], [5.724, 2.92, 5.416], [5.39, 4.76, 12.475], [4.34, 9.902, 9.854], [3.208, 10.32, 10.998], [6.131, 7.147, 11.87], [8.508, 8.067, 12.218], [7.448, 3.324, 8.937], [5.766, 6.252, 13.164], [1.737, 1.59, 8.008], [3.778, 1.046, 11.843], [8.158, 5.497, 5.801], [0.932, 2.723, 5.688], [3.029, 6.828, 6.008], [9.376, 4.635, 9.914], [9.761, 8.996, 11.721], [9.995, 9.21, 8.692], [9.975, 8.601, 10.172], [10.023, 3.58, 11.016], [6.322, 9.556, 6.205], [4.019, 7.942, 6.623], [8.679, 4.283, 8.479], [6.851, 9.015, 10.281], [9.401, 0.027, 12.069], [1.177, 5.092, 6.488], [6.14, 9.698, 7.823], [0.122, 8.522, 5.643], [10.423, 9.292, 15.472], [4.744, 5.787, 8.485], [5.435, 4.437, 5.87], [9.903, 0.354, 8.741], [6.956, 8.51, 11.815], [5.652, 0.36, 5.545], [0.051, 3.935, 6.266], [5.168, 5.646, 9.997], [9.838, 3.474, 7.66], [5.232, 3.107, 10.247], [8.956, 8.503, 7.679], [1.773, 0.22, 10.248], [2.135, 4.89, 12.406], [6.144, 2.381, 9.095], [4.578, 7.365, 8.06], [5.369, 8.294, 5.791], [9.338, 4.465, 5.312], [2.056, 8.077, 12.972], [8.583, 6.984, 5.401], [2.973, 9.179, 6.533], [0.616, 4.447, 11.937], [1.333, 9.26, 6.49], [5.412, 1.902, 7.707], [3.148, 4.387, 11.237], [9.041, 8.372, 6.057], [2.955, 8.991, 11.966], [1.845, 1.586, 6.388], [4.743, 0.81, 18.419], [5.596, 4.886, 7.432], [4.749, 4.452, 11.011], [5.902, 9.99, 9.405], [3.397, 1.702, 5.979], [2.241, 8.102, 14.619], [3.217, 5.222, 8.172], [0.969, 8.95, 8.046], [6.674, 5.241, 5.171], [6.424, 7.731, 23.402], [1.882, 0.564, 14.054], [10.381, 5.992, 23.776], [9.942, 7.53, 17.655], [9.965, 7.701, 19.612], [9.526, 6.669, 14.986], [2.323, 9.488, 23.823], [5.128, 9.48, 23.772], [2.641, 4.233, 21.999], [10.422, 4.244, 21.812], [6.898, 1.137, 17.042], [6.164, 7.748, 16.232], [2.323, 5.982, 23.817], [7.897, 0.734, 22.011], [6.423, 0.731, 23.399], [7.569, 9.484, 23.829], [1.774, 4.375, 19.998], [10.428, 0.735, 21.815], [9.05, 9.58, 20.119], [10.373, 2.495, 23.766], [2.647, 0.733, 22.008], [1.735, 0.654, 18.534], [5.178, 7.725, 21.814], [7.9, 7.738, 22.018], [4.236, 7.818, 15.752], [5.324, 1.81, 14.423], [1.1, 6.26, 19.654], [5.17, 4.23, 21.806], [2.317, 2.487, 23.818], [3.692, 9.34, 20.154], [3.301, 0.751, 19.652], [8.459, 3.73, 17.639], [8.633, 1.99, 16.35], [10.43, 7.749, 21.823], [0.851, 2.696, 19.801], [7.894, 4.239, 22.006], [3.761, 5.982, 22.289], [7.564, 2.484, 23.817], [9.012, 5.988, 22.302], [1.173, 4.236, 23.396], [2.882, 4.301, 16.267], [5.176, 0.727, 21.811], [3.591, 2.703, 20.219], [5.126, 5.976, 23.768], [8.003, 4.185, 19.493], [9.43, 0.916, 17.934], [2.643, 7.677, 19.388], [0.537, 7.316, 16.025], [5.122, 2.483, 23.765], [2.745, 4.236, 18.249], [2.475, 4.06, 13.77], [1.179, 7.738, 23.406], [1.174, 0.737, 23.4], [3.636, 5.794, 20.11], [3.763, 9.484, 22.294], [7.569, 5.981, 23.827], [9.007, 2.488, 22.292], [6.42, 5.308, 18.79], [10.379, 9.496, 23.786], [3.758, 2.484, 22.288], [4.213, 9.988, 15.962], [4.588, 7.074, 13.901], [2.694, 7.888, 17.372], [5.024, 1.402, 16.398], [8.849, 2.301, 20.185], [6.419, 4.232, 23.394], [10.443, 0.92, 19.59], [9.016, 9.488, 22.306], [2.648, 7.736, 22.011], [4.843, 4.126, 19.16], [10.349, 2.214, 15.244], [8.932, 5.934, 20.155], [7.921, 8.502, 14.951], [3.304, 1.989, 13.651], [1.924, 10.466, 16.269], [6.368, 2.913, 19.718], [7.121, 1.455, 12.993], [0.513, 8.615, 12.694], [6.628, 5.132, 16.342], [1.202, 5.342, 15.952], [10.324, 0.401, 13.972], [5.053, 3.441, 17.213], [2.087, 6.497, 12.54], [8.27, 0.54, 14.769], [3.081, 2.246, 15.936], [7.05, 0.757, 19.408], [1.101, 8.872, 19.623], [7.012, 6.064, 14.154], [0.304, 2.407, 10.199], [9.807, 4.384, 14.276], [7.875, 3.414, 15.045], [4.204, 5.761, 16.177]]}, "structure_after_r2SCAN": {"cell_angstrom": [10.5, 10.5, 29.0], "elements": "O Si O O O O O O Si Si O O O Si O O O Si O O Si O O O Si Si O Si Si Si Si O O O O O O Si Si O Si O Si O O O O O Si Si O O O Si O O O Si O O Si O Si O O Si Si O O O O O Hf O O O Hf O O O O O O O O O Hf O Hf O O O O O O O Hf O O O O O Hf O Hf O O O Hf O Hf Hf Hf O O O Hf O Hf Hf O O O Hf Hf O Hf O Hf O O Hf O O O Hf O Hf Hf Hf O Hf O O Pm Lu Pm O Pm O Pm O Lu O O O O Pm O O O Pm O O", "tags": "11000011000111110101000110110001100010001001010111000100100101010110100021211122221122221212212211122111121222221212111121122122212211111212211111111111111111111111", "positions_angstrom": [[8.846, 3.052, 12.036], [0.793, 1.144, 9.28], [7.84, 9.416, 5.639], [8.157, 5.403, 7.428], [1.144, 0.239, 5.886], [3.814, 4.537, 5.626], [6.511, 9.476, 12.923], [6.526, 0.946, 9.808], [5.002, 1.686, 6.162], [2.759, 5.348, 6.589], [5.724, 2.92, 5.416], [5.345, 4.615, 12.376], [4.308, 9.866, 9.709], [3.201, 10.259, 10.871], [6.186, 7.015, 11.757], [8.464, 8.036, 12.203], [7.448, 3.324, 8.937], [5.8, 6.089, 13.016], [1.737, 1.59, 8.008], [3.834, 0.974, 11.677], [8.158, 5.497, 5.801], [0.932, 2.723, 5.688], [3.029, 6.828, 6.008], [9.382, 4.656, 9.899], [9.705, 8.946, 11.655], [9.995, 9.21, 8.692], [9.901, 8.525, 10.118], [9.961, 3.546, 10.979], [6.322, 9.556, 6.205], [4.019, 7.942, 6.623], [8.679, 4.283, 8.479], [6.811, 8.976, 10.254], [9.319, -0.02, 11.943], [1.177, 5.092, 6.488], [6.14, 9.698, 7.823], [0.122, 8.522, 5.643], [10.38, 9.287, 15.218], [4.744, 5.787, 8.485], [5.435, 4.437, 5.87], [9.903, 0.354, 8.741], [6.911, 8.434, 11.772], [5.652, 0.36, 5.545], [0.051, 3.935, 6.266], [5.097, 5.602, 10.002], [9.838, 3.474, 7.66], [5.162, 3.052, 10.157], [8.956, 8.503, 7.679], [1.746, 0.186, 10.2], [2.062, 4.845, 12.32], [6.154, 2.356, 9.081], [4.578, 7.365, 8.06], [5.369, 8.294, 5.791], [9.338, 4.465, 5.312], [2.026, 8.02, 12.759], [8.583, 6.984, 5.401], [2.973, 9.179, 6.533], [0.512, 4.372, 11.987], [1.333, 9.26, 6.49], [5.412, 1.902, 7.707], [3.049, 4.249, 11.158], [9.041, 8.372, 6.057], [2.973, 8.909, 11.79], [1.845, 1.586, 6.388], [4.509, 0.69, 18.132], [5.596, 4.886, 7.432], [4.651, 4.359, 10.936], [5.89, 9.976, 9.388], [3.397, 1.702, 5.979], [2.233, 8.044, 14.389], [3.217, 5.222, 8.172], [0.969, 8.95, 8.046], [6.674, 5.241, 5.171], [6.065, 7.62, 22.967], [1.756, 0.512, 13.749], [10.021, 5.882, 23.341], [9.564, 7.466, 17.206], [9.577, 7.593, 19.166], [9.489, 6.718, 14.551], [1.963, 9.378, 23.388], [4.768, 9.369, 23.337], [2.281, 4.122, 21.564], [10.062, 4.133, 21.377], [6.682, 1.155, 16.816], [6.121, 7.574, 15.987], [1.963, 5.872, 23.382], [7.537, 0.623, 21.576], [6.063, 0.621, 22.964], [7.209, 9.374, 23.394], [1.41, 4.222, 19.577], [10.068, 0.624, 21.38], [8.648, 9.473, 19.684], [10.013, 2.385, 23.331], [2.287, 0.623, 21.573], [1.486, 0.478, 18.027], [4.818, 7.614, 21.379], [7.54, 7.627, 21.583], [4.187, 7.694, 15.529], [5.161, 1.646, 14.169], [0.728, 6.164, 19.216], [4.811, 4.119, 21.371], [1.957, 2.377, 23.383], [3.294, 9.252, 19.75], [2.971, 0.678, 19.236], [8.177, 3.777, 17.262], [8.401, 2.002, 16.074], [10.07, 7.639, 21.388], [0.645, 2.43, 19.491], [7.534, 4.129, 21.571], [3.401, 5.872, 21.854], [7.204, 2.374, 23.382], [8.652, 5.877, 21.867], [0.814, 4.126, 22.96], [2.672, 4.202, 15.914], [4.816, 0.616, 21.376], [3.282, 2.623, 19.802], [4.766, 5.865, 23.333], [7.666, 4.089, 19.14], [9.157, 0.827, 17.576], [2.258, 7.599, 19.046], [0.423, 7.251, 15.733], [4.762, 2.372, 23.33], [2.399, 4.08, 17.873], [2.519, 4.063, 13.67], [0.819, 7.627, 22.971], [0.814, 0.626, 22.965], [3.263, 5.703, 19.697], [3.403, 9.373, 21.859], [7.209, 5.87, 23.392], [8.647, 2.378, 21.857], [6.1, 5.238, 18.451], [10.019, 9.385, 23.352], [3.398, 2.373, 21.853], [4.162, 9.822, 15.718], [4.593, 6.861, 13.744], [2.399, 7.873, 17.052], [4.832, 1.303, 16.134], [8.532, 2.21, 19.756], [6.059, 4.122, 22.959], [10.209, 0.654, 19.158], [8.656, 9.378, 21.871], [2.288, 7.625, 21.576], [4.517, 4.057, 18.803], [10.049, 2.394, 14.919], [8.576, 5.847, 19.742], [7.929, 8.429, 14.814], [3.186, 1.94, 13.406], [1.931, 10.237, 15.888], [6.046, 2.835, 19.341], [6.974, 1.333, 12.912], [0.502, 8.531, 12.504], [6.334, 5.011, 16.115], [1.022, 5.304, 15.646], [10.196, 0.514, 13.81], [4.791, 3.366, 16.861], [2.081, 6.444, 12.318], [8.136, 0.435, 14.617], [2.896, 2.075, 15.665], [6.789, 0.713, 19.07], [0.684, 8.83, 19.223], [7.063, 5.861, 13.98], [0.298, 2.4, 10.192], [9.28, 4.445, 13.995], [7.454, 3.258, 14.731], [3.99, 5.7, 16.057]]}, "notes_on_the_results": {"known_limit": "Where our DFT code holds a lanthanide's 4f shell in the core, it uses pslibrary's PAW files with an added f projector. That projector was set by agreement with VASP, so a repeat in VASP isn't wholly independent. "}, "run_times": ["melt and quench of 2 cells with the learned potential PET-MAD, 64 runs (164 atoms): 3,929 to 6,379 s each on 4 vCPUs (AMD EPYC).", "r²SCAN relaxation in our DFT code, 128 runs (164 atoms): 197 to 1,053 s each on 16 vCPUs (AMD EPYC, Intel Xeon).", "HSE06 single point in our DFT code, 4 runs (164 atoms): 778 to 956 s each on 16 vCPUs (AMD EPYC, Intel Xeon)."]}